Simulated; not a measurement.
{"formula": "Ti2I3Br3", "space_group": "Pm", "property": "Bader charges", "method": {"name": "r²SCAN+U+rVV10 (U = 1.4 eV on Ti), with Bader's analysis of the density", "program": "our DFT code", "known_error": "In our tests on over 100 crystals, our DFT code's and VASP's mean charges of an element differed by 0.01 e in the median, and by about 0.3 e at most, in perchlorates, where our DFT code's match a calculation with all the electrons."}, "notes": ["A Bader charge is not an oxidation state: in a salt it's usually smaller, and in an alloy it also counts how the atoms share the space.", "Our own script averages the atoms' charges, and gives any maximum of the density on a bond between two like atoms of a non-metal or metalloid to those atoms.", "The values leave out spin–orbit coupling.", "The remaining notes are on the crystal's structure and ground state.", "In our tests on five chlorides and bromides, the gap in r²SCAN with a U was up to 1.5 eV too narrow.", "r²SCAN+U+rVV10 can choose the wrong magnetic order, or give one to a crystal that really has none.", "A U can give moments to a compound with one d electron that really has none, as it does the metal SrVO₃, and VO₂, whose ions really pair."], "values": {"mean_charges_e": {"Ti": 1.7, "I": -0.52, "Br": -0.62}, "mean_basin_volumes_Å3": {"Ti": 10.6, "I": 45.0, "Br": 36.7}}, "structure": {"cell": {"a": 6.766, "b": 6.403, "c": 6.987, "beta": 118.21}, "sites": [["Ti", "2c", 0, 0.2525, 0], ["I", "1a", 0.0205, 0, 0.6821], ["I", "1a", 0.3331, 0, 0.3188], ["I", "1b", 0.6644, 0.5, 0.6781], ["Br", "1a", 0.7052, 0, 0.0092], ["Br", "1b", 0.3011, 0.5, -0.0021], ["Br", "1b", 0.9812, 0.5, 0.2871]], "relaxed_in": "r²SCAN+U+rVV10 (U = 1.4 eV on Ti)", "starting_structure": "a calculated one from the Open Quantum Materials Database"}, "ground_state": {"method": "r²SCAN+U+rVV10", "program": "our DFT code", "energy_above_hull_meV_per_atom": 22, "magnetic_order": "antiferromagnetic"}, "run_times": {"this_property": ["Our DFT code, r²SCAN+U+rVV10 single point with Bader charges (32 atoms, 36 k-points, spin-polarised): 2.6 min on 16 vCPUs (Intel Xeon)."]}}